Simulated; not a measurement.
{"fragment": "SiH3Cl", "formula": "SiH3Cl", "covered_by": "Mo*, 24 in the cell, or 19.4 a nm²", "face": "tetragonal MoSi₂(112)", "about": "Part of a network of reactions for the thermal atomic layer deposition of MoSi2 on itself. The slab was cut from the crystal at rev-vdW-DF2's lattice (a = 3.215, c = 7.867 Å), and is 8.3 Å thick, with its lowest 57% of atoms held and Si outermost. In rev-vdW-DF2 it had the lowest surface energy of 19 endings of 9 low-index faces that aren't polar, each in its smallest cell, at chemical potentials midway between those of the film's equilibria with its two neighbouring solids. In rev-vdW-DF2's tests of this slab with Cl, CO and an adatom, a finer k-mesh than the energies' moved an energy of adsorption by up to 0.02 eV (1.8%), a wider cell (where the site was the same) by 0.03 eV (2.3%), and more held layers by 0.09 eV (7.4%), where the percentages are of those energies' mean size. Its outer atoms shift off their symmetric places, in patterns that lie within 0.02 eV a cell of one another. The film is taken to be this form of the crystal, though it may grow in another, or be amorphous.", "method": "Plane-wave PAW DFT in our DFT code. rev-vdW-DF2 made the structures and vibrations, from starts that learned potentials proposed, and r²SCAN+rVV10, optB88-vdW and RPBE are single points on those structures. optB88-vdW is close kin to rev-vdW-DF2, so their agreement shows little. RPBE has no dispersion, so it binds large fragments too weakly, to the slab and to each other. A star marks what is adsorbed. Energies are electronic, with no zero-point energy unless they say so. PET-MAD ran with D3 dispersion. The slab is Mo24Si60, with its lowest 48 atoms held, in a cell of 1.24 nm² by 30 Å, with a dipole correction. Its k-mesh is 2×2 shifted for structures and 3×3 for energies, which are extrapolated from a Gaussian smearing of 0.2 eV. Each energy had a search for lower electronic states. rev-vdW-DF2's also tested for a magnet, and the other methods have spin only where it found one. In a bond or a structure the slab's atoms are marked (s) and the layer's (l), and z is from the slab's highest atom under the layer alone. Atoms count as bonded within 1.22 times the sum of their covalent radii plus 0.1 Å, and hollows of different stacking aren't told apart. Wavenumbers are with the slab held still, so by the reduced mass the stretch of a bond to one of its atoms is too low, by up to about half where that atom is much the lighter. The layer is held still too, so the stretch of a heavy atom's bond to one of its light atoms can be several times too low. The layer serves as the surface. Its atoms stay near their places in the lowest arrangement found in which all touch the slab, and none of the slab's moves by over about 1.8 Å. Each energy is taken against that layer alone. Whatever the equation names is added to the whole layer. Whether such a layer would form, or last at a process's temperature, isn't tested here.", "the_layer_alone_in_rev-vdW-DF2": {"copies_by_their_bonds": {"Mo to 1 Si": 9, "Mo to 2 Mo and 5 Si": 6, "Mo to 1 Mo and 2 Si": 3, "Mo to 1 Mo and 3 Si": 3, "Mo to 2 Si": 3}, "contacts_of_bonding_length_between_copies": {"Mo–Mo": 73}}, "known_errors": ["Against 9 binding energies of H, O and small molecules on Ru, Rh and Ir, derived from measurements, the mean absolute error was 0.33 eV (29% of the mean size) in rev-vdW-DF2, 0.49 (43%) in r²SCAN+rVV10, 0.33 (29%) in optB88-vdW and 0.29 (25%) in RPBE. In rev-vdW-DF2, all of them were too strong. RPBE's error is mostly that of NH₃ and two alkanes, which it binds too weakly or not at all. In rev-vdW-DF2, 7 differences between them of over 0.2 eV (0.61 on average) were 25% off, and 100% had the right sign. So rev-vdW-DF2 missed our pass mark (0.2 eV and 25%, with differences under 50% off and 85% right in sign). Trends between faces are barely tested. No measured case had a halogen, a precursor or a large ligand, or was on Mo or a compound.", "That check is of clean faces. Among spectators only two values were checked, water's binding among O on Ru and CO's barrier to burning among O on Rh (with 0.44 of a layer, against the measured 0.5), and the mean absolute error was 0.18 eV (20% of the mean size) in rev-vdW-DF2, 0.33 (37%) in r²SCAN+rVV10, 0.18 (21%) in optB88-vdW and 0.27 (30%) in RPBE. These are too few for a pass.", "A lower arrangement may exist. A fragment that is no step's reactant has seldom had such a start.", "Of 161 random states and tops on covered faces, a search twice as long from another seed found one lower by over 0.1 eV for 29 (18%), by 1.12 eV at most, and only a higher one for 25. It found one for 1 of the 2 that had none.", "In 14 random cases with no spin in the narrower cells, VASP's r²SCAN+rVV10 gave the saddles' heights over their two ends within 0.008 eV of this program's on average (1.0% of their mean size), and 0.04 eV at worst."], "search": "The learned potential PET-MAD relaxed 40 starts, and then 16 changes to the lowest. The starts brought the free molecule down onto the layer, so a lower form may lie behind a barrier. Another learned potential relaxed the lowest again, with more starts. DFT relaxed 3 of the proposed structures.", "reaction": "SiH3Cl(g) → SiH3Cl*", "its_energy_eV": {"covered": {"rev-vdW-DF2": -0.92, "r²SCAN+rVV10": -1.03, "optB88-vdW": -0.95, "RPBE": -0.3, "range": "0.73 eV, 91% of their mean size (0.11 eV without RPBE)", "signs": "agree"}, "clean": {"rev-vdW-DF2": -0.34, "r²SCAN+rVV10": -0.35, "optB88-vdW": -0.4, "RPBE": 0.14}}, "rise_from_the_clean_face_eV": {"rev-vdW-DF2": -0.58, "r²SCAN+rVV10": -0.68, "optB88-vdW": -0.55, "RPBE": -0.44, "range": "0.24 eV, 43% of their mean size (0.13 eV without RPBE)", "signs": "agree"}, "in_rev-vdW-DF2": {"bonded": "Cl to 1 Mo", "bonded_on_the_clean_face": "no bond to the slab", "bonds_to_the_slab_Å": {"Cl5–Mo(l)": [2.51]}, "own_bonds_Å": {"Si1–H2": 1.49, "Si1–H3": 1.48, "Si1–H4": 1.48, "Si1–Cl5": 2.15}, "bader_charge_e": -0.04, "bader_charges_e": {"Si1": 2.63, "H2": -0.64, "H3": -0.65, "H4": -0.65, "Cl5": -0.73}, "work_function_eV": {"the_layer_alone": 4.26, "with_it": 3.82}, "wavenumbers_cm-1": "30 40 50 90 181 187 428 578 592 849 852 893 2150 2192 2215", "structure_Å": "Si1 0.00 0.00 5.75; H2 -0.21 0.06 7.23; H3 -1.06 0.70 5.00; H4 1.38 0.36 5.36; Cl5 -0.21 -2.10 5.35; Mo(l) -0.42 -2.33 2.86"}, "notes": ["SiH3Cl* is bound differently on the clean face (no bond to the slab), so the two faces' values are of unlike states."], "doubts": ["Some of these results are doubtful; see the notes after them."], "notes_on_the_results": {"doubts": ["In rev-vdW-DF2 2 of 3 starts of SiH3Cl* didn't stay as they were. The lowest of those became SiH2* + Cl* + H*, 4.08 eV below the given state, which may be short-lived.", "On PET-MAD 39 of 40 starts of SiH3Cl* broke up, so it may split as it lands. Its state is only the lowest that stayed whole."]}, "run_times": ["a search for a fragment's layers with the learned potential PET-MAD (112 atoms): 2,851 s on 16 vCPUs (AMD EPYC).", "anneals by molecular dynamics, and relaxations with a learned potential, and not DFT (108 atoms): 99 s on one shared H100.", "relaxations with a learned potential, and not DFT, 2 runs (108 to 113 atoms): 1 to 16 s each on one shared H100.", "rev-vdW-DF2 relaxation of a slab in our DFT code, 7 runs (108 to 113 atoms): 120 to 794 s each on 16 vCPUs (AMD EPYC, Intel Xeon).", "rev-vdW-DF2 single point on a slab in our DFT code, with a search for lower electronic states, 4 runs (108 to 113 atoms): 24 to 804 s each on 16 vCPUs (AMD EPYC, Intel Xeon).", "a search for a fragment's poses with the learned potential PET-MAD (113 atoms): 615 s on 16 vCPUs (AMD EPYC).", "r²SCAN+rVV10 single point on a slab in our DFT code, with a search for lower electronic states, 2 runs (108 to 113 atoms): 282 to 417 s each on 16 vCPUs (AMD EPYC, Intel Xeon).", "optB88-vdW single point on a slab in our DFT code, with a search for lower electronic states, 2 runs (108 to 113 atoms): 53 to 92 s each on 16 vCPUs (AMD EPYC, Intel Xeon).", "RPBE single point on a slab in our DFT code, with a search for lower electronic states, 2 runs (108 to 113 atoms): 44 to 80 s each on 16 vCPUs (AMD EPYC).", "rev-vdW-DF2 force constants of an adsorbate by finite differences in our DFT code (113 atoms): 1,045 s on 16 vCPUs (Intel Xeon)."]}